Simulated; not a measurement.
{"formula": "LaRu2", "space_group": "Fd-3m", "property": "surface energy and work function", "of": {"face": "(1 0 0)", "termination": "half a plane of Ru, with La at 0.96 Å beneath it as cut"}, "method": {"name": "r²SCAN on a slab", "program": "dft"}, "notes": ["Those differ slightly, which adds to the error of any difference between the runs, and can by itself fail a check.", "The cut leaves half of one plane on each side, and a face that ends in a whole plane can have very different values.", "The cut breaks 33.8 La–Ru (3.15 to 3.23 Å), 13.5 Ru–Ru (2.69 to 2.75 Å) and 6.8 La–La (3.30 Å) bonds per nm², for the two new faces together.", "The slab is bare and stoichiometric. A learned potential (PET-OMat) chose its cut and starting positions, from which r²SCAN relaxed it.", "The remaining notes are on the crystal's structure and ground state.", "A real form can lie above another if it is made at high pressure or temperature. DFT can also misrank two forms, as r²SCAN puts rutile above anatase, and hcp Co above bcc."], "caution": "Some of these results are doubtful; see the notes after them.", "structure": {"origin_choice": 2, "cell": {"a": 7.69}, "sites": [["La", "8a", 0.125, 0.125, 0.125], ["Ru", "16d", 0.5, 0.5, 0.5]], "relaxed_in": "r²SCAN", "starting_structure": "a measured one from the Crystallography Open Database", "slab": {"atoms": 36, "thickness_A": 11.5, "surface_cell": {"a": 5.37, "b": 11.0, "gamma": 90.0}}}, "values": {"surface_energy_J_per_m2": null, "work_function_eV": null}, "ground_state": {"method": "r²SCAN", "program": "dft", "energy_above_hull_meV_per_atom": 62, "magnetic_order": "antiferromagnetic", "kind_of_order_is_decided_in_this_method": false}, "notes_on_the_results": {"notes": ["The slab, or the cell that it's set against, may not have kept the crystal's state of spins and orbitals. So its figures are unreliable, and none is given as a value.", "The remaining notes are on the crystal's structure and ground state.", "Another structure of this formula, one built by analogy with a form of LaOs₂, in space group P6_3/mmc, lies 25 meV per atom below the crystal.", "The magnetic order is undecided, since the lowest states are too close to rank with confidence. DFT often gives a metal weak moments that the real one lacks, so this one's may not be real.", "In its magnetic order, a distortion strains the crystal by up to 2.2%, which is averaged out in the structure that is given.", "The ground state leaves out spin–orbit coupling, which is strong on Ru, and can change or remove the moments, and with them the order and any gap."], "on_the_method": {"known_error": "None applies, since it gives no value."}}, "run_times": {"this_property": ["The learned potential PET-OMat, first guess at the structure, which DFT may not use (12 atoms): 11 s on 4 vCPUs (AMD EPYC).", "The learned potential PET-OMat, screening and relaxations of candidate slabs, 3 runs (at most 96 atoms): from 70 s (1 face) to 3.9 min (7 faces) on 16 vCPUs, summing to 6.6 min.", "r²SCAN relaxation in a fixed cell (24 atoms, 49 k-points, spin-polarised, cell with vacuum, 6 steps): 2.4 min on 16 vCPUs (AMD EPYC).", "r²SCAN relaxation in a fixed cell (72 atoms, 16 k-points, spin-polarised, cell with vacuum, 9 steps): 15 min on 32 vCPUs (AMD EPYC).", "r²SCAN single point, 2 runs (spin-polarised, cell with vacuum): 5.4 min (24 atoms, 121 k-points) and 25 min (36 atoms, 55 k-points) on 16 vCPUs (AMD EPYC).", "r²SCAN single point, 3 runs (spin-polarised): from 80 s (12 atoms, 968 k-points) to 5.0 min (24 atoms, 510 k-points) on 16 vCPUs (AMD EPYC), summing to 8.8 min.", "r²SCAN relaxation in a fixed cell, 2 runs (48 atoms, spin-polarised, cell with vacuum): 9.8 min (16 k-points, 8 steps) and 12 min (28 k-points, 9 steps) on 16 vCPUs (AMD EPYC).", "r²SCAN single point, 5 runs (spin-polarised): from 2.9 min (12 atoms, 900 k-points) to 9.3 min (48 atoms, 36 k-points, cell with vacuum) on 16 vCPUs (AMD EPYC), summing to 31 min.", "r²SCAN single point (72 atoms, 30 k-points, spin-polarised, cell with vacuum): 8.2 min on 32 vCPUs (AMD EPYC).", "r²SCAN relaxation in a fixed cell, 3 runs (36 atoms, 28 k-points, spin-polarised, cell with vacuum): from 53 min (10 steps) to 3.5 h (11 steps) on 16 vCPUs (AMD EPYC), summing to 7.2 h.", "Together these used 156 vCPU-hours.", "These runs were for 6 cuts of its faces together."]}}